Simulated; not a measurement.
{"material": "Co(0001) on Ti-ended PbTiO₃(100) (tetragonal perovskite structure)", "family": "metal films on oxides and halides", "design": {"metal": "Co(0001)", "substrate": "PbTiO3(100):Ti"}, "interface": "Co(0001) on Ti-ended PbTiO₃(100) (tetragonal perovskite structure)", "metal_structure": "hcp", "model": "A clean film on a clean face, at 0 K. It is strained to a common cell with at least six of its atoms to a layer, and never to a smaller one or a multiple of that, even where the two lattices match, so it usually meets the face at many different sites. The work of adhesion is the work to part them, or twice the metal's surface energy if that is less. The contact angle follows from it by the Young–Dupré equation.", "method": "r²SCAN+rVV10 with PAW at 450 eV, in the DFT code. The learned potential PET-MAD searched for the face's reconstruction and the film's placing, and DFT relaxed the lowest that it found, with the ceramic's lower half held and the film's outer layers rigid. There is no dipole correction. Each material's crystal and surface energy, and an insulator's band edges, were calculated once beforehand, and aren't among this design's timed runs.", "check_against_measurements": {"summary": "The work of adhesion was compared with published wetting, mostly read at second hand (Harding 1970, Ogino 1973, Li 1992, Gladkikh 2015, and others). Nearly all is of liquid drops, whose works were divided by 0.78, the median ratio of the liquids' measured tensions to the calculated surface energies. On 46 pairs, changes were 0.73 J/m² off, against 0.84 for predicting none, but changes of substrate alone were no better than predicting none, and Fe, Co and Ni on silica came out about 1 J/m² too low. So the least change is supported only for a change of metal. A single contact angle, fitted to all pairs, does better, at 0.60. Pairs that reacted in the laboratory were left out, though some are allowed here, such as Ti on MgO. The angle was not scored, and the height and the barrier are unchecked. Three pairs that were found later, on Y₂O₃ and BaTiO₃, were missed by 0.4 to 0.6 J/m², and leave those figures nearly as they are. Only 16 of the listed crystals were compared, so the rest are unchecked, as are films of Sb, Bi and compounds.", "properties": {"work of adhesion": {"bar": "missed, with an error in a change of 0.73 J/m² where at most 0.45 was allowed, and 73% of signs right where 80% were needed", "least_change_taken_as_resolved": "0.8 J/m²"}}, "failed": {"a work of adhesion's change between two substrates": "an error in a change of 0.68 J/m², against a bar of 0.45 and 0.60 for predicting no change"}}, "warnings": ["This face's ending names its highest atoms, or an ionic crystal's highest cation, which needn't make up its whole outer plane.", "A barrier below about 1 eV may be no barrier at all, since r²SCAN's Fermi level stops near its own conduction edge, which lies up to 0.8 eV below HSE06's.", "The pair was screened for reactions by a potential with no spin, which can miss this metal's.", "There is no Hubbard U, and no spin unless the metal is a magnet, so electrons that pass to the oxide's cations are poorly described.", "There is no spin–orbit coupling, which weakens the bonds of metallic bismuth, and lowers the conduction edge of a compound of lead or bismuth."], "work_of_adhesion_J_per_m2": 1.7, "work_to_part_J_per_m2": 1.7, "work_to_part_before_sides_relax_J_per_m2": 2.27, "work_to_part_by_PET_MAD_J_per_m2": 1.94, "contact_angle_degrees": 110, "metal_surface_energy_J_per_m2": 2.55, "ceramic_surface_energy_mean_of_both_faces_J_per_m2": 1.07, "first_layer_above_highest_ceramic_atom_angstrom": 1.88, "first_layer_to_nearest_ceramic_atom": {"Co–Ti": {"least_angstrom": 2.36, "mean_angstrom": 2.71}, "Co–O": {"least_angstrom": 2.02, "mean_angstrom": 2.26}, "Co–Pb": {"least_angstrom": 4.09, "mean_angstrom": 4.36}}, "in_the_top_angstrom_of_a_cell_of_the_bare_face": "2 O and 1 Ti", "area_angstrom2": 32.7, "film_principal_strains": [0.048, -0.0126], "angle_as_laid_between_film_shortest_in_plane_bond_and_face_shortest_repeat_degrees": 0.0, "k_mesh": [6, 3, 1], "electron_barrier_with_HSE06_edges_eV": 0.91, "ceramic_HSE06_gap_on_its_mesh_eV": 2.93, "barrier_range_over_the_middle_atoms_eV": 0.18, "barrier_definition": "The bulk's HSE06 conduction edge, lined up on the electrostatic potential at the slab's middle atoms, less the slab's r²SCAN+rVV10 Fermi level. The range is the span of those atoms' line-ups. That span is between single sites of a thin, relaxed slab, and isn't the mean's error. In 173 test designs the innermost atoms alone moved the mean by at most about 0.25 eV.", "bulk_HSE06_and_r2SCAN_edges_seconds_on_16_CPUs": 9, "crystals": ["PbTiO₃ is indexed in P4mm, with a = 3.874 Å, c = 4.215 Å, as DFT relaxed it. It started from the Crystallography Open Database's entry 2107521, which PET-MAD relaxed first."], "structure_relaxed_by_PET_MAD": {"cell_angstrom": [[0.0, 4.215, 0.0], [-7.749, 0.0, 0.0], [0.0, 0.0, 28.512]], "elements": ["Ti", "Ti", "O", "O", "O", "O", "Pb", "Pb", "O", "O", "Ti", "Ti", "O", "O", "O", "O", "Pb", "Pb", "O", "O", "Ti", "Ti", "O", "O", "O", "O", "Pb", "Pb", "O", "O", "Co", "Co", "Co", "Co", "Co", "Co", "Co", "Co", "Co", "Co", "Co", "Co", "Co", "Co", "Co", "Co", "Co", "Co", "Co", "Co", "Co", "Co", "Co", "Co"], "positions_angstrom": [[-1.93, 2.256, 15.09], [-5.802, 2.287, 15.327], [-1.93, 0.412, 15.124], [-5.801, 0.411, 15.522], [-3.847, 2.563, 15.2], [-0.012, 2.564, 15.198], [-3.885, -0.029, 13.216], [0.034, -0.032, 13.221], [-1.936, 2.625, 13.175], [-5.81, 2.632, 13.272], [-1.934, 2.257, 11.243], [-5.809, 2.267, 11.277], [-1.938, 0.494, 11.28], [-5.81, 0.502, 11.3], [-3.879, 2.64, 11.29], [0.009, 2.64, 11.29], [-3.874, 4.192, 9.332], [0.0, 4.192, 9.332], [-1.937, 2.609, 9.332], [-5.812, 2.609, 9.332], [-1.937, 2.232, 7.343], [-5.812, 2.232, 7.343], [-1.935, 0.454, 7.339], [-5.81, 0.454, 7.339], [-3.874, 2.63, 7.377], [-7.748, 2.63, 7.377], [-3.878, 3.999, 5.5], [-0.003, 3.999, 5.5], [-1.937, 2.619, 5.501], [-5.811, 2.619, 5.501], [-1.927, 4.666, 17.045], [-0.469, 6.778, 17.088], [-4.61, 4.676, 17.191], [-3.388, 6.781, 17.088], [-6.989, 4.675, 17.192], [-5.8, 6.819, 17.58], [-3.192, 5.369, 19.01], [-1.926, 7.444, 18.998], [-5.802, 5.224, 19.19], [-4.349, 7.504, 19.159], [-0.66, 5.368, 19.011], [-7.253, 7.502, 19.159], [-1.926, 4.672, 21.008], [-0.635, 6.78, 21.008], [-4.509, 4.672, 21.008], [-3.218, 6.78, 21.008], [-7.092, 4.672, 21.008], [-5.801, 6.78, 21.008], [-3.218, 5.375, 23.012], [-1.926, 7.482, 23.012], [-5.801, 5.375, 23.012], [-4.509, 7.482, 23.012], [-0.635, 5.375, 23.012], [-7.092, 7.482, 23.012]]}, "structure_relaxed_by_DFT": {"cell_angstrom": [[0.0, 4.215, 0.0], [-7.749, 0.0, 0.0], [0.0, 0.0, 28.512]], "elements": ["Ti", "Ti", "O", "O", "O", "O", "Pb", "Pb", "O", "O", "Ti", "Ti", "O", "O", "O", "O", "Pb", "Pb", "O", "O", "Ti", "Ti", "O", "O", "O", "O", "Pb", "Pb", "O", "O", "Co", "Co", "Co", "Co", "Co", "Co", "Co", "Co", "Co", "Co", "Co", "Co", "Co", "Co", "Co", "Co", "Co", "Co", "Co", "Co", "Co", "Co", "Co", "Co"], "positions_angstrom": [[-1.932, 2.226, 15.011], [-5.808, 2.261, 15.232], [-1.93, 0.414, 15.09], [-5.807, 0.422, 15.372], [-3.83, 2.542, 15.185], [-0.033, 2.542, 15.181], [-3.895, -0.021, 13.237], [0.028, -0.02, 13.237], [-1.935, 2.621, 13.148], [-5.807, 2.623, 13.247], [-1.936, 2.253, 11.227], [-5.81, 2.266, 11.268], [-1.935, 0.488, 11.255], [-5.809, 0.497, 11.287], [-3.878, 2.63, 11.27], [0.008, 2.63, 11.271], [-3.874, 4.192, 9.332], [0.0, 4.192, 9.332], [-1.937, 2.609, 9.332], [-5.812, 2.609, 9.332], [-1.937, 2.232, 7.343], [-5.812, 2.232, 7.343], [-1.935, 0.454, 7.339], [-5.81, 0.454, 7.339], [-3.874, 2.63, 7.377], [-7.748, 2.63, 7.377], [-3.878, 3.999, 5.5], [-0.003, 3.999, 5.5], [-1.937, 2.619, 5.501], [-5.811, 2.619, 5.501], [-1.924, 4.634, 17.11], [-0.515, 6.766, 17.179], [-4.599, 4.661, 17.241], [-3.337, 6.767, 17.181], [-7.0, 4.66, 17.241], [-5.798, 6.822, 17.562], [-3.185, 5.302, 19.118], [-1.924, 7.406, 19.081], [-5.798, 5.237, 19.232], [-4.413, 7.409, 19.262], [-0.661, 5.302, 19.118], [-7.183, 7.409, 19.261], [-1.923, 4.686, 21.216], [-0.632, 6.793, 21.216], [-4.506, 4.686, 21.216], [-3.215, 6.793, 21.216], [-7.089, 4.686, 21.216], [-5.798, 6.793, 21.216], [-3.215, 5.388, 23.22], [-1.923, 7.496, 23.22], [-5.798, 5.388, 23.22], [-4.506, 7.496, 23.22], [-0.632, 5.388, 23.22], [-7.089, 7.496, 23.22]]}, "run_times": ["search of a film's placings with PET-MAD (54 atoms): 48 s on 16 vCPUs (AMD EPYC).", "r²SCAN+rVV10 relaxation of a slab, 5 runs (24 to 54 atoms): 60 to 334 s each on 16 vCPUs (AMD EPYC).", "r²SCAN+rVV10 levels of a slab (54 atoms): 74 s on 16 vCPUs (AMD EPYC)."]}